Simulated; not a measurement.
{"material": "amorphous B₆₈H₂₇N₅ at 1.881 g/cm³", "nominal_atomic_percent": {"B": 68.0, "H": 27.0, "N": 5.0}, "how_its_cells_were_made": "Learned potentials (NEPs) cooled 6 melts of about 122 atoms (starting temperature 2300 to 2600 K) at 4.9 to 21 K/ps, at the stated density. Of several coolings of each, the amorphous one of lowest energy was annealed by the learned potential PET-MAD. The amorphous ones were 6 from NEP89. VASP, in r²SCAN+rVV10 without spin, then relaxed each glass's atoms at 0 K. Springs hindered gas molecules from forming while it was hot. The density is an input. So fast a quench leaves far more dangling bonds than a real film has, and the composition may really crystallise or unmix.", "caution": "Some of these results are doubtful; see the notes after them.", "remarks": ["The cells together hold free molecules, which a real film might lose: 1 H3N."], "cells": 5, "density": {"method": "It's an input.", "g_per_cm3": 1.88}, "pressure": {"method": "The static pressure at that density, in r²SCAN+rVV10 by our DFT code.", "known_error": "It was within 1.5 GPa of VASP's in 19 films. It depends on the quench, and isn't a prediction of a deposited film's stress.", "gpa": 2.5}, "thermal_conductivity": {"method": "Calculated by the harmonic theory of Allen and Feldman, in r²SCAN+rVV10 without spin, by our plane-wave PAW DFT code. That relaxed each cell's atoms again at its volume, to 0.003 eV/Å, and found its force constants by perturbation theory, at 500 eV and the k-point (¼, ¼, ¼). They were interpolated to 4×4×4 wavevectors, with the long-ranged forces of the Born charges. Those forces are left out in cells 1 and 2, and the levels there are smeared by 0.05 eV. A mode's diffusivity sums its couplings to the others by the heat flux, and we gave that sum's delta function a Gaussian's standard deviation of 2 to 2.1 meV, which is four spacings of the lower half of the modes. The modes have Bose–Einstein statistics, and the structure is frozen at every temperature. Anharmonicity, the long free paths of sound waves, any electrons' heat and a film's interfaces are left out.", "known_error": "It failed its check, and can read far too low. For 17 films of silicon nitride, silicon and carbon at room temperature, it gave a median 0.7 of the measured value, and 0.4 to 1.0 for eight in ten. It told them apart no better than one constant does. Hydrogenated silicon came out at a third of the measured value, and a bulk diamond-like carbon at under a tenth. Three carbon films read 0.8 to 1.5 at room temperature, and 0.4 to 0.9 at 100 K.", "numerical_tests": "In tests on ten networks' cells, more k-points moved the value at 300 K by 1% or less, and the Born charges' forces by up to 3%. Twice the atoms raised silicon's by 11%. VASP's force constants, with our own sum, agreed within about 1% in one cell.", "cautions": ["Some of these results are doubtful; see the notes after them."], "at_300_k_w_per_m_k": 0.933, "its_standard_error_over_the_cells": 0.01, "by_cell_at_300_k_w_per_m_k": {"1": 0.98, "2": 0.917, "3": 0.935, "4": 0.904, "5": 0.928}, "thermal_diffusivity_at_300_k_mm2_per_s": 0.406, "by_temperature_w_per_m_k": {"100 K": 0.329, "150 K": 0.522, "200 K": 0.688, "250 K": 0.824, "300 K": 0.933, "400 K": 1.08, "500 K": 1.18, "600 K": 1.24}, "notes_on_the_results": {"cautions": ["In every cell, halving or doubling the Gaussian changes the value at 100 K by 23 to 27%.", "Cell 1: Its response to a field was very uneven, or off by over 10% by the program's estimate, so it was run again without the field.", "Cell 2: Its response to a field was very uneven, or off by over 10% by the program's estimate, so it was run again without the field."]}}, "minimum_thermal_conductivity": {"method": "Cahill and Pohl's formula, for comparison, with the speeds of sound from Voigt's averages of VASP's r²SCAN+rVV10 elastic constants. For those a learned potential proposed how the ions follow a strain.", "known_error": "For 17 films, the value at 300 K was a median 0.75 of the measured one, and 0.55 to 1.5 for eight in ten. It told them apart no better than one constant does.", "longitudinal_and_transverse_speeds_km_per_s": [10.5, 6.38], "at_300_k_w_per_m_k": 1.9, "at_high_temperature_w_per_m_k": 3.4}, "thermodynamics": {"method": "Our harmonic sums over the same r²SCAN+rVV10 modes of our DFT code, at constant volume.", "known_error": "They weren't checked against measurements. They leave out anharmonicity, expansion, the glass transition and the configurational entropy.", "heat_capacity_j_per_g_k": {"100 K": 0.189, "150 K": 0.418, "200 K": 0.69, "250 K": 0.966, "300 K": 1.22, "400 K": 1.63, "500 K": 1.92, "600 K": 2.13}, "vibrational_entropy_at_300_k_j_per_k_and_mole_of_atoms": 6.15, "zero_point_energy_mev_per_atom": 167.0}, "vibrations": {"method": "Our sums over the same harmonic r²SCAN+rVV10 modes and Allen–Feldman diffusivities of our DFT code, with the cells pooled. A participation ratio is 1 where all atoms share a mode's energy equally.", "known_error": "They weren't checked against measurements. In four cells of various glasses, VASP's wavenumbers agreed within about 5 cm⁻¹ (root mean square). So small a cell describes the lowest band poorly, and overstates a localised mode's participation ratio.", "columns": ["per cent of the modes", "their mean diffusivity in mm²/s", "per cent of the conductivity at 300 K", "their mean participation ratio at Γ", "per cent of the infrared intensity at Γ, by the Born charges of cells 3, 4 and 5"], "by_wavenumber_per_cm": {"0 to 200": [3.4, 1.412, 28.4, 0.29, 1.8], "200 to 400": [11.7, 0.562, 33.6, 0.38, 6.1], "400 to 600": [17.7, 0.316, 21.4, 0.38, 9.9], "600 to 800": [21.0, 0.209, 11.5, 0.38, 10.8], "800 to 1000": [22.3, 0.126, 4.5, 0.27, 13.8], "1000 to 1200": [10.2, 0.054, 0.5, 0.12, 14.0], "1200 to 1400": [2.9, 0.014, 0.0, 0.04, 9.4], "1400 to 1600": [1.4, 0.01, 0.0, 0.02, 10.8], "1600 to 1800": [0.3, 0.005, 0.0, 0.02, 0.7], "1800 to 2000": [0.2, 0.0, 0.0, 0.01, 0.5], "2000 to 2200": [0.5, 0.0, 0.0, 0.01, 1.5], "2200 to 2400": [0.2, 0.001, 0.0, 0.01, 1.4], "2400 to 2600": [1.0, 0.002, 0.0, 0.01, 3.2], "2600 to 2800": [4.9, 0.003, 0.0, 0.01, 7.5], "2800 to 3000": [0.2, 0.002, 0.0, 0.01, 0.0], "3000 to 3200": [0.1, 0.001, 0.0, 0.01, 1.0], "3200 to 3400": [1.0, 0.001, 0.0, 0.01, 6.5], "3400 to 3600": [1.0, 0.0, 0.0, 0.01, 1.2]}}, "dielectric_response": {"method": "Perturbation theory in r²SCAN+rVV10 by our DFT code, on a shifted 2×2×2 mesh, with the ions' part from the harmonic modes at Γ. One soft mode can dominate that part in a cell, so these are medians over cells 3, 4 and 5.", "known_error": "These weren't checked against measurements, and defect levels in a quenched cell's gap can inflate them. In 16 cells the electronic constant was a median 7% above that of a method in VASP, and the static one 11%.", "electronic_dielectric_constant": 8.43, "static_dielectric_constant": 10.4, "mean_born_charges_e": {"B": 0.19, "H": -0.14, "N": -1.79}}, "notes_on_the_results": {"caution": ["Some or all of this glass's cells have partly unmixed, into domains about as wide as a cell. So the values can depend on the cell's size, and needn't be a uniform glass's."], "remarks": ["One melt gave no relaxation. The relaxation stalled."]}, "run_times": ["r²SCAN+rVV10 relaxation, perturbation theory with a field and Allen–Feldman sums in our DFT code, 5 runs (122 atoms): 456 to 597 s each on 16 vCPUs (AMD EPYC).", "r²SCAN+rVV10 relaxation, perturbation theory and Allen–Feldman sums in our DFT code, 2 runs (122 atoms): 351 to 443 s each on 16 vCPUs (AMD EPYC)."]}